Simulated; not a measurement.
{"formula": "Ti2Pd3", "space_group": "Cmcm", "property": "vacancy", "of": {"defect": "Ti vacancy", "ends_as": "Pd on Ti's site beside a vacancy of Pd", "charge": 0}, "method": {"name": "r²SCAN supercell, relaxed in a fixed cell", "program": "dft", "known_error": "In 25 pure metals the vacancy's energy was 0.3 eV from the measured one on average and up to 1.1 eV off; no alloy or metallic compound was checked, and of magnetic compounds only two oxides, whose O vacancies were 0.3 and 0.9 eV too high."}, "notes": ["It is in a supercell of 60 atoms that repeats every 10.0 Å.", "In the compound the chemical potential of Ti is at most its element's, and wherever it is lower, the vacancy costs less by as much."], "structure": {"cell": {"a": 14.291, "b": 4.69, "c": 4.599}, "sites": [["Ti", "8g", 0.1079, 0.2303, 0.25], ["Pd", "4c", 0, 0.7039, 0.25], ["Pd", "8g", 0.1946, 0.719, 0.25]], "relaxed_in": "r²SCAN", "starting_structure": "a measured one from the Crystallography Open Database"}, "values": {"formation_energy_with_its_atom_put_in_its_element_eV": 2.0, "the_same_with_no_atom_moved_eV": 2.72, "element_as": "ω-Ti (space group P6/mmm, lower in r²SCAN than its usual form)", "change_of_net_moment_muB": 0.0}, "ground_state": {"method": "r²SCAN", "program": "dft", "energy_above_hull_meV_per_atom": 0, "magnetic_order": "none"}, "notes_on_the_results": {"notes": ["Relaxing moves the nearest atoms: 9 Pd by between 2.41 Å inwards and 0.21 Å outwards; 1 Ti by 0.22 Å inwards. One Pd atom moves into the empty site and leaves its own, so the defect is an antisite beside a vacancy of Pd. The distances that shorten by 0.4 Å or more, to under 3.6 Å, are 1 Pd–Ti from 4.94 to 2.63 Å, 1 Pd–Pd from 4.69 to 2.81 Å, 2 Pd–Pd from 3.50 to 2.81 Å, 2 Pd–Pd from 4.51 to 2.89 Å, 1 Pd–Pd from 5.39 to 2.93 Å, 1 Pd–Pd from 3.61 to 3.16 Å and 2 more, which may include new bonds.", "One Pd lies 5.4 Å away, about as far as the supercell reaches, yet its bond to one Pd, which is 4.9 Å from the defect, goes from 2.99 to 3.16 Å. So the distortion may be that of the defect and its copies together, and a lone one's may differ. Those distances are from the nearer of the moved atom's old and new sites. A learned potential (PET-OMat) gave DFT its first guess, and found no other low minimum by pushing the atoms around this vacancy. The potential also relaxed nearby atoms of other elements into the empty site. Only its lowest result was a further starting structure for DFT, with one Pd moved in from 2.7 Å away. That led to the lowest form. A form with the site still empty could persist behind a barrier, which wasn't calculated. Such a search can miss a still lower form. Also relaxed: the same site from its first guess, 0.45 eV higher (its largest move is Pd's 0.15 Å)."]}, "run_times": {"this_property": ["The learned potential PET-OMat, relaxations of a supercell with a vacancy (59 atoms, 1 defect position): 21 s on 16 vCPUs (AMD EPYC).", "r²SCAN relaxation in a fixed cell, 3 runs (18 k-points): from 85 s (59 atoms, 4 steps) to 3.0 min (59 atoms, 6 steps) on 16 vCPUs, summing to 6.6 min.", "r²SCAN single point, 8 runs: from 20 s (10 atoms, 960 k-points) to 7.8 min (59 atoms, 18 k-points, spin-polarised) on 16 vCPUs, summing to 32 min.", "r²SCAN single point (10 atoms, 108 k-points): 15 s on 4 vCPUs (Intel Xeon).", "Together these used 10 vCPU-hours.", "Its runs, timed or not, include those on the perfect crystal, but not any shared ones behind its element's energy.", "Besides those, the learned potential PET-OMat, relaxations with an atom of another element moved into the empty site: 10 min on 16 vCPUs (AMD EPYC), for 64 vacancies at once."]}}